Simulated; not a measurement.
{"formula": "SrCu5Ga7", "space_group": "Imm2", "property": "relaxed structure and formation energy", "method": {"name": "r²SCAN", "program": "dft", "known_error": "On alloys and other crystals with few anions or none in our tests, it missed measured formation enthalpies by 0.05 eV per atom and volumes by 1.5% on average. Its competing phases and elements may have used any of our builds. Put on one zero, their energies agreed within 0.13 meV per atom in nine of ten, but about one magnetic run in fifty ended in another state."}, "notes": ["A learned potential took the relaxation's first steps, and DFT finished it. No distortion of lower symmetry was looked for, except any that an order of spins or orbitals brings, so the crystal may be unstable against one.", "The hull is built from a list of measured and predicted phases of these elements, in the same method. Most of those were relaxed by a learned potential and then loosely by DFT, which in a few left the potential's cell as it was.", "In our tests the cohesive energies of 22 transition metals missed by 0.4 eV per atom on average, and a compound carries its elements' errors in proportion.", "The states at the Fermi level are averaged over about 0.1 eV.", "A label such as Cu1 counts that element's sites, in the structure's order.", "The formation energy is relative to fcc Sr (ferromagnetic in r²SCAN, unlike the real metal; the moments lower that metal by about 8 meV per Sr atom), fcc Cu and α-Ga.", "Our list of phases has no other structure of this formula, so none was compared."], "values": {"formation_energy_eV_per_atom": -0.198, "energy_above_hull_meV_per_atom": 60, "cohesive_energy_eV_per_atom": 3.36, "band_gap_eV": 0.0, "states_at_fermi_level_per_eV_per_atom": 0.27, "unenhanced_sommerfeld_coefficient_mJ_per_K2_per_mol_of_atoms": 0.63, "density_g_per_cm3": 7.47, "volume_Å3_per_atom": 15.27, "magnetic_order": "none", "dimensions_of_bonding": 3, "is_polar": true, "nearest_neighbours_Å": {"Cu–Ga": 2.51, "Cu–Cu": 2.56, "Ga–Ga": 2.6, "Sr–Ga": 3.03}, "neighbours": {"Sr": "10 Ga at 3.03 to 3.30 Å and 10 Cu (2 at 3.27, 4 at 3.35 and 4 at 3.36 Å)", "Cu1": "4 Cu at 2.57 Å, 6 Ga (2 at 2.61, 2 at 2.70 and 2 at 2.78 Å) and 2 Sr at 3.27 Å [distorted icosahedron]", "Cu2": "7 Ga at 2.51 to 2.76 Å, 3 Cu (1 at 2.56, 1 at 2.57 and 1 at 2.61 Å) and 2 Sr at 3.35 and 3.36 Å [icosahedron]", "Ga1": "9 Ga (5 at 2.60 to 2.80 and 4 at 3.22 Å), 4 Cu at 2.71 Å and 1 Sr at 3.07 Å", "Ga2": "7 Ga (1 at 2.60, 2 at 2.88 and 4 at 3.15 Å), 6 Cu (4 at 2.69 and 2 at 2.78 Å) and 1 Sr at 3.03 Å", "Ga3": "4 Cu at 2.55 Å, 6 Ga (2 at 2.74, 2 at 2.78 and 2 at 2.83 Å) and 2 Sr at 3.30 Å [distorted icosahedron]", "Ga4": "5 Cu (2 at 2.51, 2 at 2.59 and 1 at 2.70 Å), 5 Ga at 2.80 to 2.88 Å and 2 Sr at 3.20 Å [distorted icosahedron]", "Ga5": "5 Cu (2 at 2.60, 1 at 2.61 and 2 at 2.76 Å), 8 Ga at 2.65 to 3.22 Å and 1 Sr at 3.09 Å"}, "lowest_mixture_of_other_formulas": [{"formula": "Cu10Ga7", "space_group": "C2/m", "share_of_atoms": 0.398, "formation_energy_eV_per_atom": -0.121, "structure_is_by_analogy": true}, {"formula": "SrGa4", "space_group": "I4/mmm", "share_of_atoms": 0.385, "formation_energy_eV_per_atom": -0.479, "structure_is_from": "the Materials Project"}, {"formula": "Cu9Ga4", "space_group": "P-43m", "share_of_atoms": 0.217, "formation_energy_eV_per_atom": -0.118, "structure_is_from": "the Materials Project"}], "energy_above_that_mixture_meV_per_atom": 60}, "structure": {"cell": {"a": 5.175, "b": 8.82, "c": 8.698}, "sites": [["Sr", "2a", 0, 0, 0], ["Cu", "2b", 0, 0.5, 0.2699], ["Cu", "8e", 0.2476, 0.2505, 0.7491], ["Ga", "2a", 0, 0, 0.3534], ["Ga", "2a", 0, 0, 0.652], ["Ga", "2b", 0, 0.5, 0.735], ["Ga", "4d", 0, 0.2863, 0.4926], ["Ga", "4d", 0, 0.3497, 0.0113]], "relaxed_in": "r²SCAN", "before_relaxation": {"source": "a calculated one from the Alexandria database", "space_group": "Imm2", "cell": {"a": 5.211, "b": 8.995, "c": 8.837}, "sites": [["Sr", "2a", 0, 0, 0], ["Cu", "2b", 0, 0.5, 0.2707], ["Cu", "8e", 0.2475, 0.2498, 0.7485], ["Ga", "2a", 0, 0, 0.3536], ["Ga", "2a", 0, 0, 0.6527], ["Ga", "2b", 0, 0.5, 0.7328], ["Ga", "4d", 0, 0.2884, 0.4919], ["Ga", "4d", 0, 0.3493, 0.0107]]}}, "notes_on_the_results": {"notes": ["The relaxed crystal is itself among the listed phases, one from Alexandria.", "No lower state came from starting with parallel spins."]}, "run_times": {"relaxation_and_ground_state": ["The learned potential PET-MAD, first guess at the structure, which DFT may not use (13 atoms): 11 s on 4 vCPUs (AMD EPYC).", "r²SCAN single point, 4 runs (13 atoms): from 11 s (160 k-points, light settings) to 35 s (160 k-points, spin-polarised, light settings) on 4 vCPUs (AMD EPYC), summing to 85 s.", "r²SCAN single point (13 atoms, 500 k-points): 17 s on 16 vCPUs (AMD EPYC).", "r²SCAN relaxation (13 atoms, 180 k-points, 5 steps): 15 s on 16 vCPUs (AMD EPYC).", "r²SCAN single point with band energies (13 atoms, 256 k-points, bands at 228 k-points): 27 s on 16 vCPUs (AMD EPYC).", "Together these used 22 vCPU-minutes."]}}